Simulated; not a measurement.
{"material": "amorphous Sn₂₉In₂₈Al₂₅Ga₁₈ oxide", "nominal_atomic_percent": {"Al": 9.45, "Ga": 6.81, "In": 10.59, "O": 62.19, "Sn": 10.96}, "how_its_cells_were_made": "The learned potential PET-MAD-S 1.6 cooled 6 melts of about 100 atoms (starting temperature 3500 to 3700 K) at 77 to 82 K/ps, with its pressure corrected to DFT's, to 45% of their starting temperature, and then to 300 K in a few ps. VASP, in r²SCAN+rVV10 without spin, then relaxed each glass's atoms and volume at 0 K. Springs kept the hot anions from pairing. So fast a quench leaves more disorder than a real glass has, and the composition may really crystallise or unmix.", "cell": "Number 5 of 6. One cell's values scatter about the glass's.", "atoms_in_the_cell": {"Al": 9, "Ga": 7, "In": 10, "O": 61, "Sn": 11}, "structure": {"method": "A learned potential's quench, last relaxed in r²SCAN+rVV10 by our DFT code.", "cubic_cell_side_angstrom": 10.701, "positions_angstrom": {"Al": [[6.17, 1.29, 6.95], [4.64, 8.6, 2.9], [3.45, 6.83, 8.07], [9.78, 5.26, 7.84], [2.15, 4.3, 9.12], [3.99, 10.11, 7.45], [5.91, 10.62, 4.64], [6.39, 5.28, 2.19], [9.45, 4.98, 2.35]], "Ga": [[8.01, 3.43, 8.88], [4.76, 3.56, 0.5], [0.75, 7.52, 1.09], [1.26, 0.86, 6.24], [10.67, 8.97, 8.85], [3.84, 6.56, 0.24], [5.68, 0.92, 9.94]], "In": [[8.86, 9.93, 1.3], [7.89, 7.81, 3.59], [4.64, 3.07, 4.16], [2.58, 6.15, 3.51], [1.33, 9.81, 3.32], [7.06, 1.97, 2.28], [3.52, 1.08, 2.14], [2.41, 1.15, 9.49], [6.78, 6.3, 7.98], [10.63, 2.29, 0.51]], "O": [[5.15, 9.98, 8.83], [3.98, 7.68, 4.34], [6.27, 2.42, 0.34], [0.56, 10.67, 9.23], [8.22, 8.01, 1.53], [1.37, 1.4, 1.84], [8.8, 6.76, 7.6], [0.13, 8.41, 7.1], [10.28, 5.38, 6.01], [7.27, 0.51, 5.66], [0.2, 9.15, 1.74], [1.41, 4.54, 4.08], [1.88, 10.04, 5.37], [4.64, 7.33, 9.4], [5.03, 1.73, 8.35], [3.2, 8.51, 7.4], [10.36, 6.08, 1.36], [0.87, 2.6, 5.72], [6.7, 7.91, 6.32], [2.6, 6.03, 9.48], [5.1, 5.35, 0.97], [2.87, 1.86, 4.12], [0.7, 4.74, 8.18], [3.33, 9.79, 2.72], [9.64, 2.67, 9.35], [4.1, 5.04, 4.5], [8.73, 3.9, 7.24], [3.94, 0.75, 0.09], [4.77, 5.91, 7.22], [9.24, 0.75, 0.09], [0.16, 0.75, 4.04], [2.42, 6.81, 1.49], [6.7, 10.35, 0.28], [6.14, 9.22, 3.63], [6.43, 3.77, 3.07], [2.85, 3.75, 7.41], [3.89, 3.81, 9.64], [8.85, 5.77, 3.79], [5.47, 1.16, 3.44], [5.0, 0.01, 6.15], [6.42, 4.37, 8.79], [10.06, 0.62, 6.69], [2.31, 6.33, 6.55], [3.87, 3.12, 2.01], [8.97, 5.13, 9.48], [7.48, 1.51, 8.26], [8.3, 0.47, 2.91], [8.72, 2.74, 4.43], [1.55, 2.9, 10.06], [4.84, 8.05, 1.21], [7.95, 5.18, 1.35], [6.21, 6.6, 3.33], [1.22, 7.7, 4.08], [10.51, 7.72, 10.14], [7.24, 7.43, 9.75], [9.01, 9.12, 4.83], [2.62, 0.58, 7.54], [8.84, 9.52, 8.43], [10.25, 3.41, 2.26], [6.87, 5.3, 5.88], [5.58, 2.81, 6.11]], "Sn": [[5.37, 6.44, 5.22], [8.57, 4.47, 5.33], [1.06, 2.57, 3.56], [9.35, 0.81, 8.67], [1.74, 8.15, 5.95], [4.8, 3.7, 7.78], [5.81, 8.72, 10.28], [8.77, 6.6, 0.07], [1.38, 4.51, 6.21], [8.68, 8.49, 6.68], [9.05, 0.8, 4.84]]}}, "density": {"method": "The volume that VASP's r²SCAN+rVV10 gave after the learned potential's quench.", "known_error": "It was 4% from the measured density (root mean square) in 45 oxide glasses and dense films.", "g_per_cm3": 5.64}, "thermal_conductivity": {"method": "Calculated by the harmonic theory of Allen and Feldman, in r²SCAN+rVV10 without spin, by our plane-wave PAW DFT code. That relaxed the cell's atoms again at its volume, to 0.003 eV/Å, and found its force constants by perturbation theory, at 500 eV and Γ. They were interpolated to 4×4×4 wavevectors, with the long-ranged forces of the Born charges. A mode's diffusivity sums its couplings to the others by the heat flux, and we gave that sum's delta function a Gaussian's standard deviation of 1.2 meV, which is four spacings of the lower half of the modes. The modes have Bose–Einstein statistics, and the structure is frozen at every temperature. Anharmonicity, the long free paths of sound waves, any electrons' heat and a film's interfaces are left out.", "known_error": "It usually reads low, and it failed its check on films. For about 55 bulk oxide glasses at room temperature, it gave a median 0.8 of the measured value, and 0.65 to 1.1 for eight in ten. About a quarter of those were measured as diffusivities, which we multiplied by our own heat capacities. For 19 oxide and nitride films the median was 0.8 too, but that range was 0.5 to 1.6, and it predicted the changes between one laboratory's films no better than assuming none. In–Zn and In–Ga–Zn oxides read 0.45 to 0.75, and no oxide of Hf or Zr could be checked. Other temperatures are nearly unchecked, and the cold values can be much lower still, as Si₃N₄'s was at 100 K.", "at_300_k_w_per_m_k": 0.772, "along_x_y_and_z_at_300_k_w_per_m_k": [0.763, 0.78, 0.774], "by_temperature_w_per_m_k": {"100 K": 0.397, "150 K": 0.542, "200 K": 0.646, "250 K": 0.72, "300 K": 0.772, "400 K": 0.839, "500 K": 0.876, "600 K": 0.899}}, "dielectric_response": {"method": "Perturbation theory in r²SCAN+rVV10 by our DFT code, on a shifted 2×2×2 mesh, with the ions' part from the harmonic modes at Γ. One soft mode can dominate that part in a cell.", "known_error": "These weren't themselves checked against measurements. In 356 oxide cells both constants were a median 2% above those of a method in VASP, whose static constant erred by about 25% against measured oxides. That one was 1.6 to 1.8 times too high for five of nine films with much La or Zr, and only 0.4 to 0.6 of the four highest measured constants, those of Nb₂O₅, SrTa₂O₆, LaLuO₃ and a bismuth borate.", "electronic_dielectric_constant": 3.81, "static_dielectric_constant": 12.6, "mean_born_charges_e": {"Al": 2.87, "Ga": 2.98, "In": 3.21, "O": -2.01, "Sn": 3.96}}, "run_times": ["r²SCAN+rVV10 relaxation, perturbation theory with a field and Allen–Feldman sums in our DFT code (98 atoms): 653 s on 16 vCPUs (Intel Xeon)."]}